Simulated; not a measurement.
{"formula": "BaGe2", "space_group": "Pnma", "property": "point defect", "of": {"defect": "Si on Ge's site", "site": ["Ge", "8d", 0.1933, 0.0647, 0.6482]}, "method": {"name": "HSE06 supercell at one k-point, with the atoms held where r²SCAN left them after a search in PBEsol, and corrected for its size", "program": "VASP 6.6.1, with our DFT code for the band gap and the permittivities, and pydefect 0.10.1 for the correction", "known_error": "This sort of defect wasn't checked systematically, but donors' levels deeper than 0.1 eV were 0.3 eV from measured ones on average, and anion vacancies' 0.5 eV."}, "notes": ["VASP then ran HSE06 on one of the defect's structures and on the perfect cell, with the atoms held. Those are the states that were stable in r²SCAN or might become so, and the hybrid hasn't tested any other charge. The valence-band top is the perfect cell's highest level, moved by r²SCAN's step from its k-point to the true top, and the gap of 1.0 eV is HSE06's by our DFT code.", "An electron that might trap itself beside it wasn't sought. Only the nearest neighbours are listed, so longer bonds may be left out."], "structure": {"cell": {"a": 9.181, "b": 6.844, "c": 11.704}, "sites": [["Ba", "4c", 0.0137, 0.25, 0.1918], ["Ba", "4c", 0.3457, 0.25, 0.9057], ["Ge", "4c", 0.1955, 0.25, 0.4608], ["Ge", "4c", 0.422, 0.25, 0.5908], ["Ge", "8d", 0.1933, 0.0647, 0.6482]], "relaxed_in": "r²SCAN", "starting_structure": "a calculated one from the Materials Project"}, "values": {"host_band_gap_eV": 0.99, "stable_charges": [0], "transition_levels": []}, "ground_state": {"method": "r²SCAN", "program": "our DFT code", "energy_above_hull_meV_per_atom": 0, "magnetic_order": "none"}, "notes_on_the_results": {"notes": ["Charges from +2 to −2 were calculated, in a supercell of 48 atoms whose images lie 11.5 Å apart. There, at one mean-value k-point, away from Γ, VASP relaxed 17 defect structures with PBEsol, and then, with r²SCAN, the best at each charge that the defect held. A relaxation stops, often at its first step in the second functional, once it is predicted to gain under 4 meV more in the first or 8 meV in the second, and that gain is counted. One that runs out of steps may have up to 50 meV left. The size correction (after Kumagai and Oba) uses a static permittivity of 18.2 to 19.6 by axis. Of three sites it is on the one that is lowest at a charge of 0, by 0.01 and 0.04 eV in PBEsol. Its other charges were started only there, and on another site its levels may differ.", "The defect is neutral at every Fermi level, with no level found in the gap. No positive state was found to be stable in the gap. No negative state was found to be stable in the gap.", "Counting from the valence-band top, the study from r²SCAN's energies, in the same gap, has no level in the gap.", "At a charge of 0, it has 3 Ge at 2.47 Å, where Ge had 3 Ge at 2.54 Å.", "The remaining notes are on the crystal's structure and ground state.", "At its size, the gap in r²SCAN is typically 20 to 40% too narrow, by our tests, and can be under half the real one."]}, "run_times": {"this_property": ["Our DFT code, r²SCAN single point (24 atoms, 18 k-points): 90 s on 4 vCPUs (AMD EPYC 7R43).", "Our DFT code, HSE06 single point with band energies (24 atoms, 18 k-points, bands at 3 k-points): 4.5 min on 32 vCPUs (AMD EPYC).", "Our DFT code, r²SCAN single point with band energies (24 atoms, 32 k-points, bands at 4 k-points): 45 s on 4 vCPUs (Intel Xeon 6975P-C).", "Our DFT code, r²SCAN DFPT Γ-point phonons, permittivity and Born charges with their ground state (24 atoms, 36 k-points, further k-points of its own for the field's response): 10 min on 16 vCPUs (AMD EPYC).", "pydefect, finite-size charge corrections, 12 runs: 2 to 3 s each on 4 vCPUs (AMD EPYC), summing to 25 s.", "Its runs, timed or not, include those on the perfect crystal, and the semilocal search for the defect's structures."]}}